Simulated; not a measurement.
{"formula": "Ca3AsCl3", "space_group": "Pm-3m", "property": "Seebeck coefficient against doping and temperature", "of": {"carriers": "holes"}, "method": {"name": "Boltzmann equation at a constant relaxation time, on HSE06's bands with spin–orbit coupling, as our own script fitted them to its levels and r²SCAN's", "program": "Our DFT code and BoltzTraP2 26.3.1", "known_error": "In our only tests with gaps over 1 eV in r²SCAN, on three oxides and TiCoSb, whose gaps reach 2.2 eV, it fell short of all 14 measured coefficients, typically by a third."}, "notes": ["BoltzTraP2 interpolated the bands from 69 k-points that symmetry leaves distinct, and misses further points near the edges by about 1 meV.", "Each mass is that of one parabolic band with as many holes and the same conductivity or Seebeck coefficient.", "While one sign of carrier conducts, the coefficient depends on how the relaxation time changes with energy, and not on its length. The second set of values has scattering in proportion to the density of states, which in doped crystals missed measurements by more, nearly always falling short, and sometimes had the wrong sign.", "Doping only moves the Fermi level in the static crystal's bands, which is crude at 10²¹ per cm³. Phonon drag and polarons are left out, and whether the crystal can be so doped or so heated isn't calculated.", "The remaining notes are on the crystal's structure and ground state.", "The gap in r²SCAN+rVV10 is typically 20 to 30% too narrow, by our tests."], "caution": "Some of these results are doubtful; see the notes after them.", "structure": {"cell": {"a": 5.716}, "sites": [["Ca", "3c", 0, 0.5, 0.5], ["As", "1b", 0.5, 0.5, 0.5], ["Cl", "3d", 0.5, 0, 0]], "relaxed_in": "r²SCAN+rVV10", "starting_structure": "a calculated one from the Materials Project"}, "values": {"net_doping_per_cm3": [1e+18, 1e+19, 1e+20, 1e+21], "seebeck_coefficient_microvolt_per_K": {"300 K": [462, 268, 105, 39], "600 K": [562, 366, 184, 77], "900 K": [632, 434, 246, 112]}, "seebeck_coefficient_with_scattering_by_density_of_states_microvolt_per_K": {"300 K": [405, 214, 61, 5], "600 K": [495, 299, 118, 12], "900 K": [551, 354, 165, 29]}, "conductivity_over_relaxation_time_1e18_per_ohm_m_s": {"300 K": [0.052, 0.52, 4.7, 32], "600 K": [0.046, 0.46, 4.3, 31], "900 K": [0.04, 0.4, 3.8, 30]}, "fermi_level_below_the_valence_band_top_eV": {"300 K": [-0.07, -0.01, 0.09, 0.33], "600 K": [-0.21, -0.09, 0.06, 0.31], "900 K": [-0.37, -0.19, 0.0, 0.28]}, "conductivity_mass_in_electron_masses": {"300 K": [0.54, 0.54, 0.6, 0.87], "600 K": [0.61, 0.62, 0.66, 0.9], "900 K": [0.7, 0.71, 0.74, 0.95]}, "seebeck_mass_in_electron_masses": {"300 K": [0.78, 0.79, 0.82, 1.3], "600 K": [0.85, 0.86, 0.9, 1.3], "900 K": [0.97, 0.98, 1.0, 1.4]}, "highest_power_factor_over_relaxation_time_1e10_W_per_m_K2_s": {"300 K": 5.3, "600 K": 19, "900 K": 37}, "doping_at_that_power_factor_per_cm3": {"300 K": 6e+19, "600 K": 1e+21, "900 K": 1e+21}, "seebeck_coefficient_at_that_power_factor_microvolt_per_K": {"300 K": 136, "600 K": 77, "900 K": 112}, "with_a_coefficient_of_at_least_100_microvolt_per_K": {"highest_power_factor_over_relaxation_time_1e10_W_per_m_K2_s": {"600 K": 17}, "doping_at_that_power_factor_per_cm3": {"600 K": 5e+20}, "seebeck_coefficient_at_that_power_factor_microvolt_per_K": {"600 K": 101}}, "gap_of_these_bands_eV": 2.65}, "ground_state": {"method": "r²SCAN+rVV10", "program": "our DFT code", "energy_above_hull_meV_per_atom": 0, "magnetic_order": "none"}, "repeats": [{"of": "Boltzmann transport at a constant relaxation time", "report": ["VASP repeated HSE06, without spin–orbit coupling and on a coarser k-mesh, at 41 of the fit's k-points, chiefly those near the carriers' band edges. Its levels near the edges there differ from our DFT code's by up to 12 meV, and the fit was made again with those differences added. What the finer mesh and the coupling do to the bands is still our DFT code's, and is unchecked. The interpolation, the sums and what is assumed of the scattering are the same for both codes.", "The bands then have a gap of 2.66 eV.", "At the same dopings, the Seebeck coefficients in μV/K are 462, 268, 105 and 40 at 300 K; 562, 366, 184 and 78 at 600 K; 632, 435, 247 and 112 at 900 K.", "The doped conductivities over the relaxation time, in 10¹⁸/(Ω m s), are 0.052, 0.52, 4.7 and 32 at 300 K; 0.046, 0.45, 4.3 and 31 at 600 K; 0.04, 0.4, 3.8 and 29 at 900 K."], "run_times": {"this_calculation": ["Our DFT code, HSE06 single point with band energies, 7 runs (7 atoms, 3×3×3 k-mesh): from 6 s (bands at 6 k-points) to 10 s (bands at 5 k-points) on 16 vCPUs (AMD EPYC), summing to 61 s.", "BoltzTraP2, band interpolation and Boltzmann transport (7 atoms, 7 bands, 69 irreducible k-points): 3 s on 4 vCPUs (Intel Xeon).", "BoltzTraP2, band interpolation and search for valleys (7 atoms, 7 bands, 69 irreducible k-points): 2 s on 4 vCPUs (Intel Xeon)."]}}], "notes_on_the_results": {"notes": ["The bands are r²SCAN's, corrected by a fit to HSE06's own levels at 51 k-points. Near the edges the fit misses a point that is left out of it by about 2 meV, on average.", "The bands have a gap of 2.65 eV, against a gap of 2.07 eV in r²SCAN with spin–orbit coupling.", "Within 0.3 eV of their top, the valence bands have maxima at Γ (one valley, shared by 2 bands) and at Γ (one valley, 0.24 eV lower).", "The highest power factor is sought among the dopings of 10¹⁷ to 10²¹ per cm³ that give the coefficient the carriers' own sign, and leave the Fermi level within 0.5 eV of the gap. At 600 and 900 K it is still rising at one of those limits. At 600 K its coefficient is under 100 μV/K in size, so the carriers' own conduction of heat would leave a poor thermoelectric."]}, "run_times": {"this_property": ["Our DFT code, r²SCAN single point, 2 runs (7 atoms): 7 s (54 k-points) and 8 s (256 k-points) on 4 vCPUs (AMD EPYC).", "Our DFT code, r²SCAN single point with band energies, 2 runs (7 atoms, 54 k-points): 6 s (bands at 3 k-points) and 9 s (bands at 36 k-points) on 4 vCPUs (AMD EPYC).", "Our DFT code, r²SCAN+SOC single point with band energies, 2 runs (7 atoms, 54 k-points): 15 s (bands at 6 k-points) and 26 s (bands at 19 k-points) on 4 vCPUs (AMD EPYC).", "Our DFT code, r²SCAN+SOC single point with band energies, 2 runs (7 atoms, 54 k-points): 8 s (bands at 28 k-points) and 14 s (bands at 46 k-points) on 16 vCPUs (AMD EPYC).", "Our DFT code, HSE06+SOC single point with band energies, 2 runs (7 atoms, 32 k-points, light settings): 33 s (bands at 25 k-points) and 47 s (bands at 20 k-points) on 16 vCPUs (AMD EPYC).", "BoltzTraP2, band interpolation and Boltzmann transport (7 atoms, 7 bands, 69 irreducible k-points): 4 s on 4 vCPUs (AMD EPYC).", "BoltzTraP2, band interpolation and search for valleys (7 atoms, 7 bands, 69 irreducible k-points): 2 s on 4 vCPUs (Intel Xeon)."]}}